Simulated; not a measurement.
{"formula": "Ba2PrRuO6", "space_group": "C2/m", "property": "electric field gradients and quadrupole couplings", "method": {"name": "r²SCAN", "program": "our DFT code", "known_error": "In our tests on 74 crystals, none a known magnet or with a U, 83 quadrupole couplings lay typically 10% from the measured ones, but small ones can be far off, and in four salts with nearly degenerate d orbitals Fe's Mössbauer splittings were mostly 1.6 to 3 times too large."}, "notes": ["The gradients are for atoms at rest. Vzz is the tensor's principal value of largest size. A coupling is the size of eQVzz/h, for the isotope's tabulated quadrupole moment Q (Stone, IAEA, INDC(NDS)-0833, 2021). A site's number counts its element's sites in the structure's order.", "The gradients are those of the magnetic state, whose order, uneven filling of the orbitals or slight distortion can give a site a gradient or an asymmetry that the structure's symmetry forbids. Where it makes a site's atoms differ, the largest is given. An NQR line leaves out the hyperfine field of that order, which would split it.", "Any hyperfine field from the 4f moments of Pr is left out.", "The remaining notes are on the crystal's structure and ground state.", "Pr is calculated as trivalent, with its 4f electrons held in the core, so their moment and levels are left out. Its PAW file is pslibrary's, regenerated with an added f projector that was set by agreement with VASP.", "Pr's filled 4f level can really lie above the anions' bands, and narrow the gap greatly.", "r²SCAN can choose the wrong magnetic order, or give one to a crystal that really has none."], "caution": "Some of these results are doubtful; see the notes after them.", "values": {"sites": {"Ba": {"Vzz_1e21_V_per_m2": -2.95, "asymmetry": 0.83, "isotope": "137Ba", "quadrupole_coupling_size_MHz": 16.9, "highest_NQR_line_MHz": 9.35}, "Pr": {"Vzz_1e21_V_per_m2": null}, "Ru": {"Vzz_1e21_V_per_m2": 0.27, "asymmetry": 0.27, "isotope": "101Ru", "quadrupole_coupling_size_MHz": 2.99, "highest_NQR_line_MHz": 0.884}, "O1": {"Vzz_1e21_V_per_m2": 4.88, "asymmetry": 0.19, "Vzz_axis": "towards a neighbouring Ru", "isotope": "17O", "quadrupole_coupling_size_MHz": 3.02, "highest_NQR_line_MHz": 0.899}, "O2": {"Vzz_1e21_V_per_m2": 4.77, "asymmetry": 0.03, "Vzz_axis": "towards a neighbouring Ru", "isotope": "17O", "quadrupole_coupling_size_MHz": 2.95, "highest_NQR_line_MHz": 0.885}}}, "structure": {"cell": {"a": 10.426, "b": 6.018, "c": 6.074, "beta": 125.27}, "sites": [["Ba", "4i", 0.2482, 0, 0.7453], ["Pr", "2a", 0, 0, 0], ["Ru", "2d", 0, 0.5, 0.5], ["O", "4i", 0.273, 0, 0.2243], ["O", "8j", 0.0258, 0.2707, 0.2998]], "relaxed_in": "r²SCAN", "starting_structure": "a calculated one from the Materials Project"}, "ground_state": {"method": "r²SCAN", "program": "our DFT code", "energy_above_hull_meV_per_atom": 0, "magnetic_order_without_4f_moments": "antiferromagnetic"}, "notes_on_the_results": {"notes": ["In 10²¹ V/m², Vzz comes out as +1.9 (asymmetry 0.97) at Pr. That isn't given as a value, since the 4f electrons are frozen as a round shell, which leaves out their own gradient.", "By Löwdin's projections, O1's p orbital along the axis of Vzz holds 1.55 electrons, and the two across it 1.69 each on average; O2's p orbital along the axis of Vzz holds 1.56 electrons, and the two across it 1.69 each on average. These counts move charge from anions to cations, so they compare only between sites with like neighbours, and to about 0.03 electron. In our tests an imbalance of under 0.2 electron followed the gradient poorly.", "Where the asymmetry is near 1, Vzz's sign and axis say little.", "The remaining notes are on the crystal's structure and ground state.", "The crystal's relaxation began in space group P2_1/c with 20 atoms in the primitive cell, and ended within 0.03 Å of the higher symmetry of space group C2/m.", "Without a U, the gap in r²SCAN of a compound with moments on an open d shell can be several times too narrow.", "The ground state leaves out spin–orbit coupling, which is strong on Ru, and can change or remove the moments, and with them the order and any gap."]}, "run_times": {"this_property": ["Our DFT code, r²SCAN single point with electric field gradients (20 atoms, 108 k-points, spin-polarised): 37 s on 16 vCPUs (AMD EPYC).", "Our DFT code, r²SCAN single point (20 atoms, 108 k-points, spin-polarised): 43 s on 16 vCPUs (AMD EPYC).", "Together these used 21 vCPU-minutes."]}}